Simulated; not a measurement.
{"formula": "BaSn2S5", "space_group": "Pccn", "property": "relaxed structure and ground state", "method": {"name": "PBE", "program": "VASP 6.6.1", "in_general": "The crystal is relaxed with density functional theory in VASP, a plane-wave PAW code, using PBE, a GGA functional, with spin. DFT starts from a learned potential's guess (PET-MAD or PET-OMat) where that lies near the starting structure, and from the starting structure too where the guess goes far. A few collinear magnetic orders are tried wherever a moment survives, and the relaxation keeps the starting symmetry unless such an order lowers it. All this is at 0 K, for perfectly ordered crystals, without zero-point energy, spin–orbit coupling, a Hubbard U or long-range dispersion forces. VASP gives the energies, forces and stresses, and our own optimiser moves the atoms and the cell, with the stress corrected for the finite cutoff."}, "structure": {"cell": {"a": 6.747, "b": 10.835, "c": 11.681}, "sites": [["Ba", "4c", 0.25, 0.25, 0.2001], ["Sn", "8e", 0.2466, 0.5593, 0.4741], ["S", "4d", 0.25, 0.75, 0.3494], ["S", "8e", 0.0498, 0.526, 0.6483], ["S", "8e", 0.0726, 0.1344, 0.4361]], "relaxed_in": "PBE", "starting_structure": "a measured one from the Crystallography Open Database", "before_relaxation": {"space_group": "Pccn", "cell": {"a": 6.674, "b": 10.607, "c": 11.394}, "sites": [["Ba", "4c", 0.25, 0.25, 0.198], ["Sn", "8e", 0.2465, 0.5596, 0.4728], ["S", "4d", 0.25, 0.75, 0.3455], ["S", "8e", 0.0501, 0.5292, 0.6492], ["S", "8e", 0.0702, 0.1349, 0.4349]]}}, "values": {"volume_Å3_per_atom": 26.69, "density_g_per_cm3": 4.16, "formation_energy_eV_per_atom": -0.846, "band_gap_eV": 1.54, "least_direct_gap_eV": 1.61, "magnetic_order": "none"}, "measured": ["Measured at an unlisted temperature: a = 6.674 Å, b = 10.607 Å and c = 11.394 Å (Luo et al., Inorganic Chemistry, 2012; COD 4331672). The relaxed volume is 5.9% larger. In the measured cell, the relaxed fractional coordinates put every atom within 0.05 Å of its measured place."], "notes_on_the_results": {"notes": ["Relaxed BaSn₂S₅: space group Pccn, 32 atoms in the primitive cell, 26.69 Å³ per atom, 4.16 g/cm³", "Neighbours: Ba has 10 S at 3.26 to 3.62 Å. Sn has 5 S at 2.46 to 2.63 Å [SnS₅ trigonal bipyramid]. S1 has 2 Sn at 2.53 Å (110° apart) and 2 Ba at 3.42 Å. S2 has 2 Sn at 2.46 and 2.63 Å (91° apart) and 2 Ba at 3.34 and 3.62 Å. S3 has 2 Sn at 2.47 and 2.57 Å (95° apart) and 2 Ba at 3.26 and 3.54 Å. The shortest Sn–Sn distance is 3.62 Å.", "Formation energy: −0.846 eV per atom, from bcc Ba (space group Im-3m), grey Sn (space group Fd-3m) and orthorhombic S₈ (space group Fddd).", "Magnetism: no moments survive from a start with parallel spins.", "Band gap (PBE): 1.54 eV, indirect, from a point near k = (0, 0, 0.33) to Γ. At their nearest, the two edges' k-points lie 0.18 Å⁻¹ apart. The least direct gap is 1.61 eV, at Γ. Here k is in the reciprocal axes of the conventional cell."]}, "run_times": {"this_calculation": ["The learned potential PET-MAD, first guess at the structure, which DFT may not use (32 atoms): 12 s on 4 vCPUs (AMD EPYC).", "VASP, PBE single point, 2 runs (32 atoms): 2.1 min (8 k-points, spin-polarised, light settings) and 4.2 min (24 k-points) on 32 vCPUs.", "The learned potential PET-OMat, finite-difference Hessian to precondition DFT's relaxation (32 atoms): 22 s on 4 vCPUs (AMD EPYC).", "VASP, PBE relaxation (32 atoms, 8 k-points, 3 steps): 7.3 min on 32 vCPUs (AMD EPYC).", "VASP, PBE single point with band energies (32 atoms, 12 k-points, bands at 79 k-points): 18 min on 32 vCPUs (AMD EPYC).", "Together these used 17 vCPU-hours."]}}